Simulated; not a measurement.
{"formula": "IrZn7", "space_group": "Fm-3m", "property": "orbital make-up of the electronic states", "method": {"name": "r²SCAN, with Löwdin's projections of the states", "program": "our DFT code", "known_error": "In our tests on 61 crystals, our DFT code and VASP agreed within 0.05 eV on a centre and 1 point on a share nine times in ten, but another choice of orbitals often changes a share by 10 to 60% of itself, and typically moves a centre by 0.1 eV, or by 0.3 for an early metal's d and 0.7 for a metal's p."}, "notes": ["Our DFT code projects the states on free atoms' orbitals, made orthogonal by Löwdin's method, and our own script averages over energy, so counts and shares are approximate.", "A shell's centre is the mean energy of the middle 80% of its filled states, over all its element's atoms, and its marks are the means around their 10% and 90% points. Its count includes its share of the bonds, so a formally empty shell has one too.", "In our tests against measurement (in arXiv:1505.05245 and arXiv:2007.11150), r²SCAN put the d states of Zn and Cd 1.6 to 3.2 eV too high.", "Energies are from the Fermi level, and states are counted down to −12 eV, or −17 for Zn 3d. A shell may have gaps between its marks, so its centre is a mean and needn't be a level. Weight in a distant band can pull a mark far out, and the centre too.", "Densities of states are of both spins, and are converged to about 5%, except beside narrow peaks and in dips. Those at the Fermi level are averaged over about 0.1 eV, so beside a steep edge they take in its tail.", "These states are calculated without spin–orbit coupling, which would split Ir 5d."], "caution": "Some of these results are doubtful; see the notes after them.", "structure": {"cell": {"a": 7.607}, "sites": [["Ir", "4a", 0, 0, 0], ["Zn", "4b", 0.5, 0.5, 0.5], ["Zn", "24d", 0, 0.25, 0.25]], "relaxed_in": "r²SCAN", "starting_structure": "a calculated one from the Alexandria database"}, "values": {"filled_shells": {"Ir 5d": {"electrons_per_atom": 8.6, "centre_eV": -2.87, "lower_mark_eV": -5.6, "upper_mark_eV": -1.0}, "Zn 3d": {"electrons_per_atom": 10.0, "centre_eV": -7.96, "lower_mark_eV": -8.7, "upper_mark_eV": -7.3}}, "states_at_the_fermi_level_per_eV_per_atom": 0.37, "mean_states_per_eV_per_atom_in_ranges_from_the_fermi_level": {"−1.5 to 0 eV": 0.3, "−0.3 to 0 eV": 0.46, "0 to 0.3 eV": 0.3, "0 to 1.5 eV": 0.27}, "shares_at_the_fermi_level_percent": {"Ir 5d": 25, "Zn 3d": 2, "the rest": 72}, "states_at_the_fermi_level_per_eV_per_atom_of_its_element": {"Ir 5d": 0.76, "Zn 3d": 0.01}}, "ground_state": {"method": "r²SCAN", "program": "our DFT code", "energy_above_hull_meV_per_atom": 74, "magnetic_order": "none"}, "notes_on_the_results": {"notes": ["Within 1.5 eV of the Fermi level the density of states, per eV and atom and averaged over about 0.1 eV, is highest (0.47) at −0.20 eV. It stays above half of that from −0.78 to +0.58 eV. Within 1.5 eV of the Fermi level it is lowest (0.13) at −1.05 eV.", "The rest of the states lies in shells that aren't named, such as most elements' outer s, or in no orbital, as between the atoms. At the Fermi level it is so large that the named shells are a poor description. Most metals' empty p shells aren't projected on, so their neighbours' counts and shares take in part of that weight."]}, "run_times": {"this_property": ["Our DFT code, r²SCAN single point with density of states (8 atoms, 8×8×8 k-mesh, 15×15×15 k-mesh for the density of states): 19 s on 4 vCPUs (AMD EPYC)."]}}